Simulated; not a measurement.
{"formula": "CsPdH", "space_group": "Cmcm", "property": "spin–orbit splittings at the band edges", "method": {"name": "r²SCAN with spin–orbit coupling", "program": "dft", "known_error": "In our tests on 11 semiconductors with no atom heavier than tellurium, r²SCAN's split-off energies were typically 5% under the measured ones (in Carrier and Wei, arXiv:cond-mat/0403409), while its gaps are usually too narrow, and its spin splittings have had only one test against measurement (Sakano et al., arXiv:1205.3005)."}, "notes": ["The bands, and so the gap, were made self-consistent with spin–orbit coupling, with no atom moved.", "The crystal has an inversion, which with time reversal keeps every level twofold, so no band's spins are split.", "Coordinates of k are in the reciprocal axes of the conventional cell.", "The remaining notes are on the crystal's structure and ground state.", "The gap in r²SCAN+rVV10 is typically 20 to 30% too narrow, by our tests."], "values": {"r²SCAN_gap_without_the_coupling_eV": 1.45, "r²SCAN_gap_with_the_coupling_eV": 1.4, "valence_top_at": "zone-boundary point k = (0, 1, 0)", "conduction_bottom_at": "zone-boundary point k = (0.5, 0.5, 0)", "valence_spin_splitting_meV": 0, "valence_spin_splitting_coefficient_α_eV_Å": 0, "conduction_spin_splitting_meV": 0, "conduction_spin_splitting_coefficient_α_eV_Å": 0}, "structure": {"cell": {"a": 6.077, "b": 9.229, "c": 5.451}, "sites": [["Cs", "4c", 0, 0.331, 0.25], ["Pd", "4a", 0, 0, 0], ["H", "4c", 0, 0.8838, 0.25]], "relaxed_in": "r²SCAN+rVV10", "starting_structure": "a calculated one from the Alexandria database"}, "ground_state": {"method": "r²SCAN+rVV10", "program": "dft", "energy_above_hull_meV_per_atom": 0, "magnetic_order": "none"}, "notes_on_the_results": {"notes": ["Without the coupling, neither edge is a threefold level that lies clear of the other bands, so no split-off energy is given."]}, "run_times": {"this_property": ["r²SCAN single point, 2 runs (6 atoms): 3 s (72 k-points) and 4 s (240 k-points) on 4 vCPUs (AMD EPYC).", "r²SCAN single point with band energies, 2 runs (6 atoms, 72 k-points): 4 s (bands at 38 k-points) and 5 s (bands at 85 k-points) on 4 vCPUs (AMD EPYC).", "r²SCAN+SOC single point with band energies (6 atoms, 72 k-points, with a search for the band edges over many further k-points): 8 s on 16 vCPUs (AMD EPYC).", "Together these used 3.2 vCPU-minutes."]}}